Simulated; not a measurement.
{"material": "amorphous SiO₂/largely crystalline HfO₂ with an oxide layer of In, at 10.9×10¹⁴ cations/cm²", "family": "thinner and thicker dipole layers between amorphous silica and largely crystalline hafnia", "design": {"dopant": "In", "codopant": null, "share": 50, "cations": 12}, "added_cations_1e14_per_cm2": {"In": 10.88}, "method": "Learned potentials made this structure. NEP89 quenched the two films, and PET-MAD relaxed them, and then, with every mass set to 25 u, melted the middle of the stack at 5000 K, held it at 3200 K for 4.5 ps, cooled it to 1400 K in 9 ps and then to 100 K, and relaxed it. r²SCAN at 500 eV (PAW, Γ point, dipole correction) then relaxed it for up to 12 steps, towards 0.12 eV/Å. Atoms tagged 0 stayed where the potentials put them, and those tagged 2 moved as one body. The undoped stacks' and crystalline oxides' values were calculated beforehand in the DFT code, with the same PAW files. A threshold shift is the vacuum step of a blank, which is the same stack with a layer of HfO₂, less this stack's. The blank's layer has as many cations as this one. What HSE06 adds to the blank is taken from a blank with eight. No cell was tested for whether bonds still join the silica to the hafnia.", "check_against_measurements": "At this dose the method failed its check. With La, Al and Y, mean shifts from the blank were 0.37 V off, where predicting no shift gives 0.29, though the three came out in the measured order. From the stack with no layer, which wasn't the check's zero, they were 0.20 V off. The measured values were interpolated or scaled from other doses, and the other elements and quantities are unchecked at this one. No measured shift was compared for In.", "limits": "There is no silicon channel, gate metal or fixed charge, and the layer was put at the interface by hand. The potentials have no explicit long-range electrostatics. PET-MAD's energies favour large dipoles more than r²SCAN's do, so it probably exaggerates differences between layers. The slab's free faces can set its gap. The melt's height is fixed by an assumed volume for each oxide, which the added thickness mostly repeats.", "note": "This is one small glass. Its step scatters from glass to glass by 0.6 to 1.2 V, depending on the layer, so only the mean of many is a prediction. A state's shares are as the DFT code divides it among the atoms, and another division would give other shares.", "zero_of_the_shifts": "The blank only adds HfO₂ to HfO₂, which should shift nothing, yet its vacuum step lies 0.41 ± 0.05 V from that of the stack with no layer, for an unknown cause. So the zero of these shifts is unsure by about that much, and those from the blank were mostly more negative than the measured ones. This layer's mean shift is negative from the blank and positive from the stack with no layer, so the calculation doesn't show which way it moves a threshold.", "threshold_shift_of_all_cells_V": {"mean": -0.212, "standard_error": 0.07, "cells": 126, "mean_from_the_stack_with_no_layer": 0.197}, "r2SCAN": {"vacuum_step_hafnia_less_silica_eV": -1.268, "slab_gap_eV": 2.235, "highest_filled_state_shares": {"O": 0.95, "Si": 0.0, "Hf": 0.02, "In": 0.02}, "lowest_empty_state_shares": {"O": 0.54, "Si": 0.04, "Hf": 0.01, "In": 0.4}, "threshold_shift_V": -0.818, "largest_force_left_eV_per_angstrom": 0.048, "dopants": {"In": {"effective_coordination_number": 4.74, "oxygen_bond_angstrom": 2.128, "share_of_its_oxygens_on_Si": 0.39, "share_of_its_oxygens_on_Hf": 0.53}}, "Si_O_Si_bridges": 39, "oxygens_on_one_Si": 18, "O_O_bonds": 0}, "structure_from_the_learned_potentials": {"cell_angstrom": [10.5, 10.5, 30.0], "elements": "O O Si O Si O O O O O Si Si O O O O O O O Si O O Si O O O O O Si O O O O Si O Si O Si O O Si O O O Si O O O Si O Si Si Si Si Si O O O O O O O O O Si Si Si Si O Si O Si O O O Hf O O O O O O O Hf Hf O O O O O Hf Hf O O O O O O Hf Hf O O Hf O Hf O O Hf Hf O Hf Hf O O Hf O Hf O O Hf O O O O O O Hf O Hf O O Hf O O O Hf O Hf Hf O O Hf Hf O In In In O O O In O O O In O O O In In In In O O In O O O O In O O O In", "tags": "111011001000011111000100110010101011101010011011010000000011000001111111212212121112222111212211112111111221122112221222212122221122111211222112111111111111111111111111111111", "positions_angstrom": [[3.45, 4.077, 11.214], [10.331, 4.232, 9.371], [2.276, 0.48, 9.326], [2.556, 7.418, 8.568], [2.418, 2.782, 11.196], [1.849, 2.335, 14.896], [2.048, 0.667, 7.741], [3.734, 3.728, 5.807], [1.4, 9.662, 9.668], [0.396, 8.59, 7.523], [4.088, 7.032, 8.217], [5.14, 9.681, 6.688], [4.251, 5.845, 7.13], [2.971, 1.661, 12.209], [6.552, 8.768, 10.084], [9.982, 3.204, 15.557], [0.22, 7.321, 9.758], [2.342, 6.552, 11.415], [7.866, 5.01, 7.418], [4.957, 4.532, 6.492], [5.914, 10.472, 7.89], [8.255, 0.026, 9.122], [1.022, 4.642, 8.381], [4.654, 8.32, 7.427], [6.932, 1.472, 10.765], [8.46, 7.326, 11.488], [7.579, 8.41, 7.719], [7.849, 2.363, 8.157], [0.495, 1.994, 15.85], [9.134, 9.117, 5.646], [0.983, 3.416, 11.739], [1.551, 3.405, 7.469], [7.122, 4.25, 9.803], [1.189, 8.236, 8.871], [8.757, 8.501, 15.384], [3.19, 5.577, 10.46], [6.138, 7.232, 12.232], [7.139, 3.821, 8.237], [7.298, 3.488, 15.702], [9.204, 5.132, 5.275], [6.571, 3.154, 14.285], [6.347, 9.361, 5.613], [3.873, 10.435, 6.015], [2.268, 5.015, 9.276], [7.174, 8.356, 11.558], [7.524, 7.031, 5.532], [7.141, 1.856, 13.401], [1.921, 1.996, 9.867], [2.306, 0.413, 6.157], [3.671, 0.187, 10.155], [7.704, 5.474, 5.87], [7.001, 9.549, 8.713], [0.225, 5.644, 5.663], [2.143, 3.384, 5.927], [7.676, 8.526, 6.093], [5.615, 3.677, 7.708], [6.231, 4.824, 5.463], [2.024, 1.841, 5.424], [4.475, 6.324, 9.7], [9.366, 2.146, 10.48], [0.423, 7.21, 5.207], [0.58, 5.734, 7.256], [1.295, 9.807, 5.491], [1.266, 4.502, 5.098], [0.193, 8.676, 5.931], [7.94, 7.285, 16.084], [10.08, 3.554, 10.815], [8.097, 1.562, 9.607], [9.329, 4.703, 11.683], [6.725, 0.78, 12.231], [5.174, 0.385, 12.395], [3.683, 0.207, 11.815], [9.184, 6.95, 23.067], [8.427, 5.092, 18.908], [7.434, 9.702, 24.841], [5.687, 8.413, 24.461], [3.915, 0.445, 21.209], [2.189, 4.43, 22.878], [5.847, 8.206, 19.134], [3.938, 2.019, 24.9], [8.008, 7.727, 17.659], [4.026, 3.157, 20.96], [6.683, 4.544, 13.308], [9.191, 3.171, 24.465], [0.436, 0.586, 23.367], [5.692, 4.421, 22.881], [0.44, 2.02, 24.894], [8.974, 2.457, 18.259], [0.452, 0.002, 21.151], [1.769, 8.185, 15.111], [9.185, 8.414, 24.46], [9.206, 9.674, 16.964], [3.932, 9.704, 24.835], [7.436, 7.262, 24.888], [4.067, 8.41, 20.963], [5.646, 5.72, 19.329], [3.88, 5.688, 21.259], [7.462, 3.048, 20.87], [7.436, 5.83, 23.361], [9.04, 4.203, 20.708], [0.456, 5.372, 21.027], [2.204, 0.228, 19.024], [5.712, 9.56, 20.74], [3.652, 2.66, 17.49], [2.33, 9.609, 20.739], [3.933, 7.264, 24.887], [3.936, 4.459, 24.833], [2.329, 4.393, 20.806], [0.362, 1.504, 19.245], [0.432, 9.705, 24.832], [3.935, 5.833, 23.361], [7.432, 6.882, 19.556], [7.453, 5.618, 21.265], [7.44, 2.018, 24.902], [3.937, 0.586, 23.373], [0.438, 4.46, 24.829], [3.998, 7.013, 19.481], [5.69, 9.672, 22.883], [2.187, 6.952, 23.063], [5.691, 3.168, 24.468], [2.189, 1.7, 23.079], [0.18, 5.183, 17.613], [5.686, 6.946, 23.071], [9.529, 10.363, 18.96], [2.184, 9.676, 22.877], [9.189, 4.425, 22.878], [2.189, 3.172, 24.463], [5.689, 1.697, 23.086], [3.915, 1.826, 19.394], [2.018, 2.82, 19.577], [9.187, 1.7, 23.081], [7.438, 0.583, 23.374], [0.351, 8.241, 17.377], [7.34, 8.336, 21.068], [7.489, 0.331, 20.97], [2.185, 8.416, 24.457], [10.247, 2.645, 20.682], [5.783, 4.189, 20.68], [0.435, 5.835, 23.356], [7.441, 4.458, 24.836], [9.18, 9.675, 22.881], [9.08, 9.456, 20.778], [8.829, 4.072, 16.973], [0.437, 7.264, 24.883], [0.461, 6.636, 15.758], [5.482, 9.395, 17.381], [10.491, 6.562, 11.578], [7.466, 9.791, 12.31], [5.328, 0.267, 19.077], [7.338, 10.45, 17.28], [3.813, 1.783, 15.652], [10.41, 0.466, 15.94], [6.378, 7.211, 15.64], [3.784, 8.034, 17.703], [2.254, 9.156, 16.901], [0.985, 2.22, 17.389], [3.69, 5.913, 13.673], [2.588, 5.47, 19.032], [2.083, 4.072, 17.536], [0.471, 6.673, 19.076], [7.33, 5.401, 11.425], [2.561, 7.65, 13.29], [1.948, 7.89, 19.846], [2.071, 5.204, 15.817], [2.076, 4.482, 13.938], [8.828, 5.938, 15.848], [9.408, 7.644, 19.99], [5.69, 2.827, 19.121], [2.97, 9.466, 12.485], [5.631, 6.213, 14.054], [0.749, 6.188, 13.514], [4.967, 2.961, 14.495], [3.922, 10.326, 16.217], [7.285, 1.487, 19.056]]}, "structure_after_r2SCAN": {"cell_angstrom": [10.5, 10.5, 30.0], "elements": "O O Si O Si O O O O O Si Si O O O O O O O Si O O Si O O O O O Si O O O O Si O Si O Si O O Si O O O Si O O O Si O Si Si Si Si Si O O O O O O O O O Si Si Si Si O Si O Si O O O Hf O O O O O O O Hf Hf O O O O O Hf Hf O O O O O O Hf Hf O O Hf O Hf O O Hf Hf O Hf Hf O O Hf O Hf O O Hf O O O O O O Hf O Hf O O Hf O O O Hf O Hf Hf O O Hf Hf O In In In O O O In O O O In O O O In In In In O O In O O O O In O O O In", "tags": "111011001000011111000100110010101011101010011011010000000011000001111111212212121112222111212211112111111221122112221222212122221122111211222112111111111111111111111111111111", "positions_angstrom": [[3.398, 4.079, 11.211], [10.334, 4.237, 9.366], [2.263, 0.486, 9.316], [2.556, 7.418, 8.568], [2.38, 2.772, 11.172], [1.731, 2.555, 14.518], [2.048, 0.667, 7.741], [3.734, 3.728, 5.807], [1.426, 9.648, 9.679], [0.396, 8.59, 7.523], [4.088, 7.032, 8.217], [5.14, 9.681, 6.688], [4.251, 5.845, 7.13], [2.969, 1.658, 12.17], [6.48, 8.814, 10.063], [9.893, 3.491, 15.169], [0.173, 7.306, 9.673], [2.263, 6.552, 11.307], [7.866, 5.01, 7.418], [4.957, 4.532, 6.492], [5.914, 10.472, 7.89], [8.266, 0.015, 9.121], [1.022, 4.642, 8.381], [4.654, 8.32, 7.427], [6.9, 1.493, 10.697], [8.401, 7.396, 11.372], [7.579, 8.41, 7.719], [7.849, 2.363, 8.157], [0.363, 2.243, 15.45], [9.134, 9.117, 5.646], [0.957, 3.44, 11.728], [1.551, 3.405, 7.469], [7.116, 4.249, 9.791], [1.189, 8.236, 8.871], [8.618, 8.731, 14.967], [3.176, 5.572, 10.431], [6.101, 7.32, 12.202], [7.139, 3.821, 8.237], [7.184, 3.63, 15.533], [9.204, 5.132, 5.275], [6.528, 3.252, 14.098], [6.347, 9.361, 5.613], [3.873, 10.435, 6.015], [2.304, 4.985, 9.228], [7.126, 8.424, 11.528], [7.524, 7.031, 5.532], [7.156, 1.927, 13.313], [1.841, 1.975, 9.873], [2.306, 0.413, 6.157], [3.705, 0.274, 10.068], [7.704, 5.474, 5.87], [7.001, 9.549, 8.713], [0.225, 5.644, 5.663], [2.143, 3.384, 5.927], [7.676, 8.526, 6.093], [5.615, 3.677, 7.708], [6.231, 4.824, 5.463], [2.024, 1.841, 5.424], [4.481, 6.316, 9.697], [9.353, 2.153, 10.481], [0.423, 7.21, 5.207], [0.58, 5.734, 7.256], [1.295, 9.807, 5.491], [1.266, 4.502, 5.098], [0.193, 8.676, 5.931], [7.842, 7.531, 15.727], [10.041, 3.575, 10.807], [8.1, 1.558, 9.588], [9.281, 4.739, 11.631], [6.728, 0.83, 12.174], [5.182, 0.441, 12.36], [3.723, 0.245, 11.722], [9.078, 7.291, 22.607], [8.343, 5.389, 18.495], [7.328, 10.044, 24.381], [5.581, 8.755, 24.001], [3.81, 0.743, 20.74], [2.083, 4.772, 22.417], [5.759, 8.478, 18.697], [3.832, 2.361, 24.44], [7.965, 8.017, 17.28], [3.934, 3.456, 20.502], [6.685, 4.641, 13.158], [9.084, 3.513, 24.005], [0.33, 0.928, 22.906], [5.586, 4.763, 22.42], [0.334, 2.362, 24.434], [8.931, 2.765, 17.967], [0.354, 0.325, 20.672], [1.676, 8.377, 14.82], [9.079, 8.756, 23.999], [9.102, 9.928, 16.527], [3.826, 10.046, 24.375], [7.33, 7.604, 24.428], [3.967, 8.698, 20.51], [5.563, 5.993, 18.899], [3.759, 5.98, 20.81], [7.376, 3.341, 20.478], [7.33, 6.172, 22.901], [8.952, 4.465, 20.29], [0.358, 5.704, 20.585], [2.106, 0.451, 18.548], [5.602, 9.849, 20.287], [3.567, 2.851, 17.048], [2.238, 9.883, 20.295], [3.827, 7.606, 24.427], [3.83, 4.801, 24.373], [2.22, 4.655, 20.368], [0.264, 1.779, 18.879], [0.326, 10.047, 24.372], [3.828, 6.175, 22.901], [7.335, 7.184, 19.146], [7.36, 5.918, 20.818], [7.334, 2.359, 24.442], [3.831, 0.928, 22.913], [0.332, 4.802, 24.368], [3.901, 7.262, 19.05], [5.584, 10.014, 22.422], [2.081, 7.294, 22.603], [5.584, 3.51, 24.008], [2.083, 2.042, 22.619], [0.09, 5.442, 17.219], [5.58, 7.288, 22.611], [9.406, 10.658, 18.509], [2.078, 10.018, 22.417], [9.082, 4.767, 22.418], [2.083, 3.513, 24.003], [5.583, 2.038, 22.626], [3.849, 2.094, 18.95], [1.946, 3.068, 19.126], [9.081, 2.042, 22.621], [7.332, 0.925, 22.914], [0.214, 8.51, 17.0], [7.232, 8.647, 20.644], [7.375, 0.637, 20.488], [2.079, 8.758, 23.996], [10.268, 2.988, 20.329], [5.7, 4.472, 20.254], [0.329, 6.177, 22.895], [7.335, 4.8, 24.376], [9.074, 10.017, 22.42], [8.968, 9.764, 20.338], [8.758, 4.344, 16.64], [0.331, 7.606, 24.423], [0.39, 6.823, 15.464], [5.394, 9.603, 16.914], [10.39, 6.62, 11.488], [7.475, 9.854, 12.255], [5.212, 0.514, 18.592], [7.235, 10.711, 16.82], [3.672, 1.924, 15.23], [10.257, 0.731, 15.477], [6.248, 7.438, 15.406], [3.703, 8.241, 17.267], [2.141, 9.399, 16.597], [0.865, 2.433, 16.983], [3.67, 5.949, 13.393], [2.492, 5.722, 18.605], [2.005, 4.271, 17.146], [0.356, 6.946, 18.699], [7.297, 5.497, 11.328], [2.559, 7.704, 13.118], [1.854, 8.176, 19.389], [2.062, 5.429, 15.487], [1.982, 4.604, 13.65], [8.678, 6.162, 15.472], [9.314, 7.954, 19.6], [5.627, 3.092, 18.702], [3.025, 9.468, 12.302], [5.55, 6.225, 13.956], [0.647, 6.295, 13.354], [4.922, 3.1, 14.194], [3.809, 10.489, 15.78], [7.189, 1.73, 18.565]]}, "run_times": ["melt and quench of 2 cells with the learned potential PET-MAD, 64 runs (174 atoms): 3,226 to 5,689 s each on 4 vCPUs (AMD EPYC, Intel Xeon).", "r²SCAN relaxation, 127 runs (174 atoms): 132 to 1,174 s each on 16 vCPUs (AMD EPYC, Intel Xeon).", "HSE06 single point, 4 runs (174 atoms): 539 to 1,012 s each on 16 vCPUs (AMD EPYC, Intel Xeon)."]}